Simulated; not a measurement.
{"formula": "Ba2TaVO6", "space_group": "I4/mmm", "property": "magnetocrystalline anisotropy and orbital moments", "method": {"name": "r²SCAN with spin–orbit coupling, in the projected form, by second variation", "program": "dft", "known_error": "Our tests hardly cover such a crystal, and so don't give its error. r²SCAN has no unique form for spins that can tilt. On 60 random magnets with small cells, in the DFT code but with older PAW data and coarser k-meshes, the spin–orbit part in its multicollinear form, which we trust less, differed from the projected form's by a median of 21%, and had the other sign for 6. In the projected form, second variation came within 10% of self-consistent runs for 56 of the 58 of those that had both."}, "notes": ["Spin–orbit coupling is added to the collinear state by second variation. In r²SCAN the spin moments within atomic spheres are V ±1.48 μB. This calculation leaves out the U, so its moments and gap differ from the ground state's. Without spin–orbit coupling, and on a rough k-mesh, the gap is about 0.2 eV.", "With so heavy an element, second variation can be a third off a self-consistent result.", "None of the insulators with first-row d³ or high-spin d⁵ ions that we set against measurement had a measured anisotropy over 0.3 meV per magnetic atom. Where the calculated one was larger, PBE and r²SCAN have differed by as much as a factor of two or three.", "The remaining notes are on the crystal's structure and ground state.", "In our tests on oxides, the gap in r²SCAN with a U missed measured ones by 0.5 eV on average, and was about as often too wide as too narrow.", "r²SCAN+U can choose the wrong magnetic order, or give one to a crystal that really has none.", "With a U, an order of the d orbitals can distort a crystal far more than it really does."], "caution": "Some of these results are doubtful; see the notes after them.", "structure": {"cell": {"a": 5.687, "c": 8.227}, "sites": [["Ba", "4d", 0, 0.5, 0.25], ["Ta", "2a", 0, 0, 0], ["V", "2b", 0, 0, 0.5], ["O", "4e", 0, 0, 0.2422], ["O", "8h", 0.2492, 0.2492, 0]], "relaxed_in": "r²SCAN+U (U = 1 eV on V)", "starting_structure": "a calculated one from the Alexandria database"}, "values": {"anisotropy_constant_MJ_per_m3": -0.43, "anisotropy_energy_meV_per_magnetic_atom": -0.36, "easy_plane_at_right_angles_to": "c", "direction_is_clear_of_the_known_error": null, "orbital_moments_μB": {"spins along c": {"V": 0.0}, "spins along a": {"V": -0.058}}}, "ground_state": {"method": "r²SCAN+U", "program": "dft", "energy_above_hull_meV_per_atom": 0, "magnetic_order": "antiferromagnetic"}, "notes_on_the_results": {"notes": ["In the calculated order, spins are parallel out to 5.69 Å, and opposed in all of the V–V pairs at 5.75 Å and in none at 8.04 Å. The real crystal's pattern can be another.", "These values may be far off, even in sign, since it is an insulator whose V has 2 of one spin's d orbitals, and none of the other's, over 80% full.", "The spins come out lying in the plane at right angles to c. Along c they cost 0.355 meV per magnetic atom more, so K = −0.43 MJ/m³.", "In meV per magnetic atom, the energy along a less that along c is made of −0.352 from spin–orbit coupling in second variation and −0.003 from the dipolar fields between the atoms (without a sample's shape). Half the change in each element's spin–orbit energy is Ba +0.009, Ta −0.097, V −0.256, O −0.006. That splits what two elements cause together equally between them, and would add up to the first part if second order were exact.", "Orbital moments are means over a site's atoms, projected on orthogonalised (Löwdin) atomic orbitals, in second variation, and positive where parallel to the atom's spin.", "The dipolar part is summed over the spin density of the run without spin–orbit coupling. It leaves out each atom's field on itself, taking an atom to be all the points that lie nearest to it. With touching spheres as the atoms, it would be −0.001 meV per magnetic atom, in place of −0.003.", "In its projected form, r²SCAN sees the spin density only along the direction that is being tested, so a tilt of the spins away from that direction has no exchange field.", "The finest k-mesh has 512 points, with a smearing of 0.05 eV. The directions are compared by their free energies at that smearing. The PAW data and the cutoff, of 594 eV, are the defaults of the DFT code.", "The anisotropy is for 0 K, and includes the dipolar energy. We haven't tested the orbital moments against measurements. The anisotropy belongs to the distorted crystal, and can be quite different in space group Fm-3m, with which the relaxation began.", "The remaining notes are on the crystal's structure and ground state.", "The crystal's relaxation began in space group Fm-3m with 10 atoms in the primitive cell, and didn't keep that symmetry.", "The lowest calculated mixture of competing phases rests on the fitted energy of V, with which that metal's compounds are usually off by 0.1 eV for each of its atoms, and seldom by over 0.3. Alloys and other metal-rich compounds of V are left out in r²SCAN+U, and one of them might lower the mixture.", "Against the structure on which the magnetic orders were first compared, the lowest one's relaxation strains the crystal by up to 1.6%."]}, "run_times": {"this_property": ["r²SCAN single point (20 atoms, 64 k-points, spin-polarised): 43 s on 4 vCPUs (Intel Xeon).", "NumPy and SciPy, dipolar sum over the spin density: 19 s on 4 vCPUs (Intel Xeon).", "r²SCAN single point with force-theorem magnetic anisotropy, continued from the converged state, 2 runs (20 atoms, 64 k-points, spin-polarised): 3.1 min and 7.6 min (512-point k-mesh for the non-self-consistent bands) on 4 vCPUs (Intel Xeon).", "Together these used 47 vCPU-minutes."]}}